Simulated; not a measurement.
{"formula": "V4Cr5", "space_group": "I4/mmm", "property": "relaxed structure and formation energy", "method": {"name": "r²SCAN", "program": "dft", "known_error": "On magnetic metals in our tests, it missed measured formation enthalpies by 0.08 eV per atom and volumes by 2% on average. Its competing phases and elements may have used any of our builds. Put on one zero, their energies agreed within 0.13 meV per atom in nine of ten, but about one magnetic run in fifty ended in another state."}, "notes": ["A learned potential took the relaxation's first steps, and DFT finished it. No distortion of lower symmetry was looked for, except any that an order of spins or orbitals brings, so the crystal may be unstable against one.", "The hull is built from a list of measured and predicted phases of these elements, in the same method. Most of those were relaxed by a learned potential and then loosely by DFT, which in a few left the potential's cell as it was.", "In our tests the cohesive energies of 22 transition metals missed by 0.4 eV per atom on average, and a compound carries its elements' errors in proportion.", "The states at the Fermi level are averaged over about 0.1 eV.", "A label such as Cr1 counts that element's sites, in the structure's order.", "The formation energy is relative to bcc V and antiferromagnetic bcc Cr.", "Our list of phases has no other structure of this formula, so none was compared.", "r²SCAN puts the magnetic metals Cr, Fe and Co too low in energy beside many of their compounds, so one that has been made can seem unstable, most of all where that element is among its competing phases. In our tests, the formation energies of CoSb, Co₂P, Zr₂Co, HfCo₂, FeGe, FeSi and Cr₃Si lay about 0.1 to 0.2 eV per atom above measured ones, but those of Pt's alloys with Cr or Fe (CrPt₃, FePt, FePt₃ and Fe₃Pt) lay about as far below.", "r²SCAN can give a metal moments that are too large, or that the real one lacks, and can choose the wrong order."], "values": {"formation_energy_eV_per_atom": 0.055, "energy_above_hull_meV_per_atom": 55, "cohesive_energy_eV_per_atom": 3.96, "band_gap_eV": 0.0, "states_at_fermi_level_per_eV_per_atom": 0.94, "unenhanced_sommerfeld_coefficient_mJ_per_K2_per_mol_of_atoms": 2.21, "density_g_per_cm3": 6.73, "volume_Å3_per_atom": 12.72, "magnetic_order": "antiferromagnetic", "kind_of_order_is_decided_in_this_method": true, "net_moment_μB_per_formula_unit": 0.0, "dimensions_of_bonding": 3, "is_polar": false, "nearest_neighbours_Å": {"V–Cr": 2.53, "Cr–Cr": 2.55}, "neighbours": {"V": "7 Cr (4 at 2.53, 1 at 2.92 and 2 at 2.95 Å) and 7 V (4 at 2.59, 2 at 2.92 and 1 at 3.02 Å)", "Cr1": "10 Cr (8 at 2.55 and 2 at 2.92 Å) and 4 V at 2.92 Å", "Cr2": "6 V (4 at 2.53 and 2 at 2.95 Å) and 8 Cr (4 at 2.55, 2 at 2.92 and 2 at 2.95 Å)"}, "lowest_mixture_of_other_formulas": [{"formula": "Cr", "share_of_atoms": 0.556}, {"formula": "V", "share_of_atoms": 0.444}], "energy_above_that_mixture_meV_per_atom": 55}, "structure": {"cell": {"a": 8.859, "c": 2.918}, "sites": [["V", "8i", 0.3296, 0, 0], ["Cr", "2a", 0, 0, 0], ["Cr", "8h", 0.3334, 0.3334, 0]], "relaxed_in": "r²SCAN", "before_relaxation": {"source": "a calculated one from the Alexandria database", "space_group": "I4/mmm", "cell": {"a": 8.74, "c": 2.899}, "sites": [["V", "8i", 0.3265, 0, 0], ["Cr", "2a", 0, 0, 0], ["Cr", "8h", 0.3342, 0.3342, 0]]}}, "notes_on_the_results": {"notes": ["The relaxed crystal is itself among the listed phases, one from Alexandria."]}, "run_times": {"relaxation_and_ground_state": ["The learned potential PET-OMat, first guess at the structure, which DFT may not use (9 atoms): 10 s on 4 vCPUs (AMD EPYC).", "r²SCAN single point, 18 runs (spin-polarised): from 19 s (9 atoms, 81 k-points) to 3.0 min (9 atoms, 375 k-points, light settings) on 4 vCPUs, summing to 26 min.", "r²SCAN single point, 6 runs (spin-polarised, light settings): from 60 s to 75 s (both of those: 18 atoms, 160 k-points) on 16 vCPUs, summing to 6.9 min.", "r²SCAN single point (9 atoms, 375 k-points, spin-polarised, light settings): 26 s on one H100 GPU.", "r²SCAN relaxation, 2 runs (9 atoms, 375 k-points, 6 steps): 13 to 17 s each on 4 vCPUs (Intel Xeon).", "r²SCAN relaxation, 3 runs: from 6 s (9 atoms, 768 k-points, 5 steps) to 39 s (18 atoms, 162 k-points, spin-polarised, 9 steps) on 16 vCPUs (AMD EPYC), summing to 57 s.", "r²SCAN single point, 10 runs: from 6 s (9 atoms, 375 k-points, light settings) to 61 s (18 atoms, 384 k-points, spin-polarised) on 4 vCPUs, summing to 4.6 min.", "r²SCAN single point, with its SCF unconverged (18 atoms, 160 k-points, spin-polarised, light settings): 5.1 min on 4 vCPUs (Intel Xeon).", "r²SCAN single point with band energies (18 atoms, 384 k-points, bands at 125 k-points, spin-polarised): 31 s on 16 vCPUs (AMD EPYC).", "Together these used 4.7 vCPU-hours and 26 s of an H100."]}}